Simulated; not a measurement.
{"formula": "Zr2CuAl3", "space_group": "P6_3/mmc", "property": "relaxed structure and formation energy", "method": {"name": "r²SCAN", "program": "dft", "known_error": "On alloys and other crystals with few anions or none in our tests, it missed measured formation enthalpies by 0.05 eV per atom and volumes by 1.5% on average. Its competing phases and elements may have used any of our builds. Put on one zero, their energies agreed within 0.13 meV per atom in nine of ten, but about one magnetic run in fifty ended in another state."}, "notes": ["A learned potential took the relaxation's first steps, and DFT finished it. No distortion of lower symmetry was looked for, except any that an order of spins or orbitals brings, so the crystal may be unstable against one.", "The hull is built from a list of measured and predicted phases of these elements, in the same method. Most of those were relaxed by a learned potential and then loosely by DFT, which in a few left the potential's cell as it was.", "In our tests the cohesive energies of 22 transition metals missed by 0.4 eV per atom on average, and a compound carries its elements' errors in proportion.", "The states at the Fermi level are averaged over about 0.1 eV.", "The formation energy is relative to ω-Zr (lower in r²SCAN than its usual form), fcc Cu and fcc Al.", "r²SCAN can give a metal moments that are too large, or that the real one lacks, and can choose the wrong order."], "structure": {"cell": {"a": 5.319, "c": 8.274}, "sites": [["Zr", "4f", "1/3", "2/3", 0.0686], ["Cu", "2a", 0, 0, 0], ["Al", "6h", 0.8316, 0.6632, 0.25]], "relaxed_in": "r²SCAN", "before_relaxation": {"source": "a calculated one from the Alexandria database", "space_group": "P6_3/mmc", "cell": {"a": 5.337, "c": 8.301}, "sites": [["Zr", "4f", "1/3", "2/3", 0.0698], ["Cu", "2a", 0, 0, 0], ["Al", "6h", 0.831, 0.662, 0.25]]}}, "values": {"formation_energy_eV_per_atom": -0.565, "energy_above_hull_meV_per_atom": 0, "cohesive_energy_eV_per_atom": 4.91, "band_gap_eV": 0.0, "states_at_fermi_level_per_eV_per_atom": 0.48, "unenhanced_sommerfeld_coefficient_mJ_per_K2_per_mol_of_atoms": 1.13, "density_g_per_cm3": 5.36, "volume_Å3_per_atom": 16.89, "magnetic_order": "ferromagnetic", "kind_of_order_is_decided_in_this_method": true, "net_moment_μB_per_formula_unit": 1.39, "dimensions_of_bonding": 3, "is_polar": false, "nearest_neighbours_Å": {"Cu–Al": 2.59, "Zr–Zr": 3.0}, "neighbours": {"Zr": "4 Zr (1 at 3.00 and 3 at 3.27 Å), 9 Al (3 at 3.04 and 6 at 3.05 Å) and 3 Cu at 3.12 Å", "Cu": "6 Al at 2.59 Å and 6 Zr at 3.12 Å [icosahedron]", "Al": "2 Cu at 2.59 Å, 4 Al (2 at 2.63 and 2 at 2.69 Å) and 6 Zr (2 at 3.04 and 4 at 3.05 Å) [icosahedron]"}, "lowest_mixture_of_other_formulas": [{"formula": "ZrAl2", "space_group": "P6_3/mmc", "share_of_atoms": 0.5, "formation_energy_eV_per_atom": -0.607, "structure_is_from": "the Materials Project"}, {"formula": "ZrCuAl", "space_group": "P-62m", "share_of_atoms": 0.5, "formation_energy_eV_per_atom": -0.475, "structure_is_from": "Alexandria"}], "energy_above_that_mixture_meV_per_atom": -25}, "notes_on_the_results": {"notes": ["Another structure of this formula, one built by analogy with a form of Hf₂CuAl₃, in space group R-3m, lies 4 meV per atom below the crystal, which counts as a tie, and has nearly the same volume."]}, "run_times": {"relaxation_and_ground_state": ["The learned potential PET-MAD, first guess at the structure, which DFT may not use (12 atoms): 13 s on 4 vCPUs (AMD EPYC).", "r²SCAN single point, 4 runs (12 atoms): from 9 s (75 k-points, spin-polarised) to 39 s (320 k-points, spin-polarised, light settings) on 4 vCPUs (AMD EPYC), summing to 77 s.", "r²SCAN single point, 9 runs (spin-polarised): from 11 s (12 atoms, 600 k-points) to 1.8 min (48 atoms, 216 k-points) on 16 vCPUs (AMD EPYC), summing to 6.5 min.", "r²SCAN relaxation, 4 runs (spin-polarised): from 14 s (12 atoms, 245 k-points, 5 steps) to 56 s (48 atoms, 54 k-points, 5 steps) on 16 vCPUs (AMD EPYC), summing to 2.4 min.", "r²SCAN single point (12 atoms, 320 k-points, spin-polarised, light settings): 56 s on 4 vCPUs (AMD EPYC).", "r²SCAN single point (12 atoms, 320 k-points, spin-polarised, light settings): 15 s on 16 vCPUs (AMD EPYC).", "r²SCAN single point with band energies (12 atoms, 864 k-points, bands at 112 k-points, spin-polarised): 20 s on 16 vCPUs (AMD EPYC).", "Together these used 2.7 vCPU-hours."]}}